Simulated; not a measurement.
{"formula": "Rh4InSb3", "space_group": "Pm", "property": "electric field gradients and quadrupole couplings", "method": {"name": "r²SCAN", "program": "dft", "known_error": "In our tests on 74 crystals, 83 quadrupole couplings of various elements lay typically 10% from the measured ones, and within 25% four times in five, though small ones can be far off."}, "notes": ["The gradients are for atoms at rest. Vzz is the tensor's principal value of largest size. A coupling is the size of eQVzz/h, for the isotope's tabulated quadrupole moment Q (Stone, IAEA, INDC(NDS)-0833, 2021). A site's number counts its element's sites in the structure's order.", "Spin–orbit coupling is left out, which can move the gradients at and beside In and Sb. In our tests it moved some heavy elements' by next to nothing, and Bi's in Bi₂Se₃ by over half."], "caution": "Some of these results are doubtful; see the notes after them.", "values": {"sites": {"Rh1": {"Vzz_1e21_V_per_m2": 5.06, "asymmetry": 0.39}, "Rh2": {"Vzz_1e21_V_per_m2": 4.39, "asymmetry": 0.97}, "Rh3": {"Vzz_1e21_V_per_m2": -2.5, "asymmetry": 0.01}, "Rh4": {"Vzz_1e21_V_per_m2": 3.89, "asymmetry": 0.73}, "In": {"Vzz_1e21_V_per_m2": 6.18, "asymmetry": 0.72, "isotope": "115In", "quadrupole_coupling_size_MHz": 115, "highest_NQR_line_MHz": 18.4}, "Sb1": {"Vzz_1e21_V_per_m2": 11.8, "asymmetry": 0.81, "Vzz_axis": "at 87° to its shortest bond (to Rh)", "isotope": "121Sb", "quadrupole_coupling_size_MHz": 156, "highest_NQR_line_MHz": 42.4}, "Sb2": {"Vzz_1e21_V_per_m2": -7.54, "asymmetry": 0.63, "Vzz_axis": "towards a neighbouring Rh", "isotope": "121Sb", "quadrupole_coupling_size_MHz": 98.9, "highest_NQR_line_MHz": 27.8}, "Sb3": {"Vzz_1e21_V_per_m2": 12.1, "asymmetry": 0.9, "Vzz_axis": "at 83° to its shortest bond (to Rh)", "isotope": "121Sb", "quadrupole_coupling_size_MHz": 159, "highest_NQR_line_MHz": 42.6}}}, "structure": {"cell": {"a": 5.845, "b": 3.881, "c": 6.56, "beta": 89.99}, "sites": [["Rh", "1a", 0, 0, 0], ["Rh", "1a", 0.4918, 0, 0.0874], ["Rh", "1b", 0.0152, 0.5, 0.6035], ["Rh", "1b", 0.5023, 0.5, 0.5129], ["In", "1a", 0.7996, 0, 0.3891], ["Sb", "1a", 0.3013, 0, 0.7109], ["Sb", "1b", 0.1943, 0.5, 0.2215], ["Sb", "1b", 0.7054, 0.5, 0.8876]], "relaxed_in": "r²SCAN", "starting_structure": "a guess, made by putting other elements into another crystal's structure, and relaxing or resizing it with learned potentials"}, "ground_state": {"method": "r²SCAN", "program": "dft", "energy_above_hull_meV_per_atom": 0, "magnetic_order": "none"}, "notes_on_the_results": {"notes": ["By Löwdin's projections, Sb1's p orbital along the axis of Vzz holds 1.00 electrons, and the two across it 1.08 each on average; Sb2's p orbital along the axis of Vzz holds 1.11 electrons, and the two across it 1.06 each on average; Sb3's p orbital along the axis of Vzz holds 1.01 electrons, and the two across it 1.10 each on average. These counts move charge from anions to cations, so they compare only between sites with like neighbours, and to about 0.03 electron. In our tests an imbalance of under 0.2 electron followed the gradient poorly.", "At Rh1, Rh2, Rh3, Rh4 and In, a coarser mesh of k-points may change the gradient by up to a quarter, or by 0.04 × 10²¹ V/m² where it is small.", "Where the asymmetry is near 1, Vzz's sign and axis say little."]}, "run_times": {"this_property": ["r²SCAN single point with electric field gradients, 2 runs (8 atoms): 32 s (1,232 k-points) and 77 s (2,700 k-points) on 16 vCPUs (AMD EPYC).", "r²SCAN single point (8 atoms, 600 k-points): 18 s on 16 vCPUs (AMD EPYC).", "Together these used 34 vCPU-minutes."]}}